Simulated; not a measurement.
{"formula": "Cs4CdF6", "space_group": "R-3c", "property": "Bader charges", "method": {"name": "r²SCAN, with Bader's analysis of the density", "program": "our DFT code", "known_error": "In our tests on over 100 crystals, our DFT code's and VASP's mean charges of an element differed by 0.01 e in the median, and by about 0.3 e at most, in perchlorates, where our DFT code's match a calculation with all the electrons."}, "notes": ["A Bader charge is not an oxidation state: in a salt it's usually smaller, and in an alloy it also counts how the atoms share the space.", "Our own script averages the atoms' charges, and gives any maximum of the density on a bond between two like atoms of a non-metal or metalloid to those atoms.", "The remaining notes are on the crystal's structure and ground state.", "The gap of a halide in r²SCAN is typically 25 to 35% too narrow, by our tests."], "values": {"mean_charges_e": {"Cs": 0.9, "Cd": 1.44, "F": -0.84}, "mean_basin_volumes_Å3": {"Cs": 35.2, "Cd": 13.9, "F": 16.6}}, "structure": {"cell": {"a": 11.187, "c": 14.222}, "sites": [["Cs", "6a", 0, 0, 0.25], ["Cs", "18e", 0.3638, 0, 0.25], ["Cd", "6b", 0, 0, 0], ["F", "36f", 0.0192, 0.1733, 0.408]], "relaxed_in": "r²SCAN", "starting_structure": "a calculated one from the Alexandria database"}, "ground_state": {"method": "r²SCAN", "program": "our DFT code", "energy_above_hull_meV_per_atom": 10, "magnetic_order": "none"}, "run_times": {"this_property": ["Our DFT code, r²SCAN single point with Bader charges (22 atoms, 108 k-points): 13 s on 16 vCPUs (Intel Xeon)."]}}